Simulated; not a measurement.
{"formula": "MgTe", "space_group": "R-3m", "property": "lattice thermal conductivity", "of": {"temperature_K": 600}, "method": {"name": "the phonons' Boltzmann equation with three-phonon, four-phonon and isotope scattering, and wave-like tunnelling between branches, on forces from r²SCAN+rVV10", "program": "The DFT code, phono3py 4.13 and FourPhonon 1.3, with our own scripts for the force constants", "known_error": "In our test of r²SCAN+rVV10 near 300 K on 14 crystals of layers or chains, and none of molecules, it was typically a factor of 1.4 from the measured value, and mostly too high."}, "notes": ["The conductivity is a mean over directions, for the perfect lattice as it is at 0 K, whether or not that survives to this temperature.", "The force constants were fitted to the forces in 108 randomly displaced supercells, with Born charges found by perturbation theory with r²SCAN.", "Across weak bonds the value is the least sure: in three layered crystals, other random supercells moved it by 11 to 24%, and the ratio of the best direction to the worst by up to 37%.", "The strongest bonds set the cubic forces' share, which says little of a loosely held atom.", "The carriers' medians are weighted by the heat that each mode carries, and that of the free path needn't be the product of the other two. These medians follow whichever modes still carry the heat, so more scattering can raise them.", "The carriers' speed along a direction is only its part that way, and the figures that name no direction are of the mean.", "Branches are counted from the lowest at each wavevector.", "The phonons' mesh has 3,249 wavevectors, and a listed mode's share of the heat is that of all its equivalent wavevectors together. The modes nearest Γ also stand for the longer waves that the mesh misses, so their shares, and those of the lowest frequencies, depend on the mesh. The four-phonon rates are sampled at random, so the lifetime and share of a mode that is scattered mostly that way can be far off.", "Tunnelling between branches is in the conductivity, and is left out of the shares of the heat and of the medians.", "Wavevectors q are in the reciprocal axes of the conventional cell.", "The values leave out spin–orbit coupling.", "The remaining notes are on the crystal's structure and ground state.", "The gap in r²SCAN+rVV10 is typically 20 to 30% too narrow, by our tests.", "With spin–orbit coupling a gap in r²SCAN+rVV10 is usually too narrow, so it needn't be nearer the real one than the gap without."], "caution": "Some of these results are doubtful; see the notes after them.", "structure": {"cell": {"a": 4.633, "c": 21.358}, "sites": [["Mg", "6c", 0, 0, 0.1173], ["Te", "6c", 0, 0, 0.2526]], "relaxed_in": "r²SCAN+rVV10", "starting_structure": "a calculated one from the Alexandria database"}, "values": {"conductivity_W_per_m_K": 2.9, "conductivity_by_axis_W_per_m_K": {"a": 4.0, "b": 4.0, "c": 0.66}, "isotopically_pure_conductivity_W_per_m_K": 2.9, "conductivity_in_100_nm_grains_W_per_m_K": 2.0, "conductivity_by_axis_within_one_100_nm_grain_W_per_m_K": {"a": 2.8, "b": 2.8, "c": 0.48}, "frequency_below_which_heat_is_carried_in_100_nm_grains_cm-1": {"50%": 42, "90%": 82}, "percent_of_heat_by_the_lowest_three_branches_in_100_nm_grains": 83, "lattice_thermal_diffusivity_mm2_per_s": 2.4, "isochoric_heat_capacity_MJ_per_m3_K": 1.23, "heat_carriers": {"median_free_path_nm": 30, "median_speed_km_per_s": 1.7, "median_lifetime_ps": 13, "percent_of_heat_capacity_that_carries_half_the_heat": 2.1}, "heat_carriers_along_the_best_direction": {"median_speed_km_per_s": 1.5, "median_lifetime_ps": 12, "percent_of_heat_capacity_that_carries_half_the_heat": 1.4}, "heat_carriers_along_the_worst_direction": {"median_speed_km_per_s": 0.89, "median_lifetime_ps": 22, "percent_of_heat_capacity_that_carries_half_the_heat": 0.48}, "frequency_below_which_heat_is_carried_cm-1": {"50%": 33, "90%": 75}, "percent_of_heat_by_frequency_cm-1": {"0 to 10": 3, "10 to 20": 19, "20 to 30": 21, "30 to 40": 16, "40 to 50": 15, "50 to 60": 9, "60 to 70": 5, "70 to 80": 4, "80 to 90": 3, "over 90": 4}, "percent_of_heat_by_branch": {"1": 24, "2": 25, "3": 39, "4": 6, "5": 4, "6": 0, "7 to 12": 2}, "modes_that_carry_the_most_heat": [{"branch": 3, "at": "q = (1/19, 0, 0)", "equivalent_wavevectors": 6, "frequency_cm-1": 17, "speed_km_per_s": 3.8, "lifetime_ps": 120, "percent_of_heat": 6.5}, {"branch": 3, "at": "q = (1/19, 1/19, 1/3)", "equivalent_wavevectors": 12, "frequency_cm-1": 29, "speed_km_per_s": 3.4, "lifetime_ps": 42, "percent_of_heat": 2.9}, {"branch": 3, "at": "q = (1/19, 0, 1/3)", "equivalent_wavevectors": 6, "frequency_cm-1": 17, "speed_km_per_s": 3.2, "lifetime_ps": 68, "percent_of_heat": 2.6}, {"branch": 3, "at": "q = (1/19, 1/19, 0)", "equivalent_wavevectors": 6, "frequency_cm-1": 29, "speed_km_per_s": 3.5, "lifetime_ps": 61, "percent_of_heat": 2.3}, {"branch": 2, "at": "q = (1/19, 0, 0)", "equivalent_wavevectors": 6, "frequency_cm-1": 8, "speed_km_per_s": 1.9, "lifetime_ps": 150, "percent_of_heat": 1.8}, {"branch": 3, "at": "q = (0, 1/19, 1/3)", "equivalent_wavevectors": 6, "frequency_cm-1": 19, "speed_km_per_s": 3.4, "lifetime_ps": 40, "percent_of_heat": 1.8}, {"branch": 3, "at": "q = (2/19, 0, 0)", "equivalent_wavevectors": 6, "frequency_cm-1": 33, "speed_km_per_s": 3.5, "lifetime_ps": 40, "percent_of_heat": 1.4}, {"branch": 3, "at": "q = (2/19, 0, 1/3)", "equivalent_wavevectors": 6, "frequency_cm-1": 32, "speed_km_per_s": 3.4, "lifetime_ps": 39, "percent_of_heat": 1.3}], "heat_capacity_weighted_anharmonic_linewidth_percent_of_frequency": 3.7, "cubic_forces_at_classical_thermal_displacements_percent_of_harmonic": 30, "four_phonon_percent_of_heat_carrying_phonons_scattering": 22, "tunnelling_percent_of_conductivity": 2}, "ground_state": {"method": "r²SCAN+rVV10", "program": "dft", "energy_above_hull_meV_per_atom": 71, "magnetic_order": "none"}, "notes_on_the_results": {"notes": ["The conductivity would be 34% higher without four-phonon scattering, and 10% lower in the relaxation-time approximation.", "Our own correction for the longest sound waves, which phono3py's mesh samples poorly, gives 7% of the conductivity.", "The grains' walls are taken to scatter every phonon. The conductivity in grains includes 0.07 W/(m K) of tunnelling, which was calculated again with the walls' scattering added to the modes' widths. The values by axis within one grain include tunnelling.", "By the fitted force constants, the lowest optical mode at Γ is 63 cm⁻¹, moving the atoms mostly perpendicular to c, with 89% of its kinetic energy on Te and 11% on Mg; and the lowest mode of the waves that double the cell, at q = (0, 0, 3/2), is 17 cm⁻¹, moving the atoms mostly perpendicular to c, with 84% of its kinetic energy on Te and 16% on Mg. Under 40 cm⁻¹ the fit can be off by tens of cm⁻¹, and can hide a weak instability. A mode can be low because its atoms are heavy, so these shares needn't show which atom is held most loosely.", "A separate calculation of its harmonic spectrum, by frozen waves, found no imaginary mode at its own wavevectors.", "The remaining notes are on the crystal's structure and ground state.", "The crystal lies 71 meV per atom above another structure of this formula, a measured one (COD 1538744) in space group P6_3mc."]}, "run_times": {"this_property": ["Drawing of randomly displaced supercells: 1 s on 4 vCPUs (AMD EPYC).", "r²SCAN+rVV10 single point, 46 runs: from 11 s (16 atoms, 2×2×2 k-mesh) to 38 s (24 atoms, 8 k-points) on 4 vCPUs (Intel Xeon), summing to 19 min.", "r²SCAN+rVV10 single point, 66 runs: from 4 s (28 atoms, 8 k-points) to 33 s (32 atoms, 18 k-points) on 16 vCPUs, summing to 13 min.", "r²SCAN DFPT permittivity and Born charges with their ground state (4 atoms, 108 k-points, further k-points of its own for the field's response): 78 s on 4 vCPUs (Intel Xeon).", "phono3py and FourPhonon, phonon Boltzmann transport with three-phonon scattering and randomly sampled four-phonon processes, after a fit of force constants to given forces (4 atoms, 3,249 three-phonon q-points): 2.3 min on 16 vCPUs (Intel Xeon).", "Together these used 5.3 vCPU-hours."]}}